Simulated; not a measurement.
{"formula": "Gd(SO3)F", "space_group": "P2_1/m", "property": "magnetic ordering temperature, exchange couplings and magnons", "method": {"name": "r²SCAN fit to collinear orders' energies, with a classical Monte Carlo", "program": "The DFT code and UppASD 6.0.2", "known_error": "Our tests had too few crystals with such spins to give its error."}, "notes": ["These values belong to the calculated collinear order, which may well not be the real one, and another order would have others.", "The couplings are from the energies of collinear orders, with the relaxed crystal held. 17 runs were made, in cells of up to 24 atoms. The k-meshes have 24 to 48 points.", "The model leaves out anisotropy, which can hold a collinear order against a small gain.", "The Curie–Weiss temperature is much rougher than an ordering temperature, and can have the wrong sign where couplings compete.", "A coupling's neighbours are the number of such pairs that an atom of its first site has, on average.", "With the same couplings, quantum spins S would have mean-field and Curie–Weiss temperatures (S + 1)/S times as large as these classical ones.", "The model leaves out the spins' dipolar energy, which matters where they order at a few kelvin.", "The remaining notes are on the crystal's structure and ground state.", "The gap in r²SCAN is typically 20 to 30% too narrow, by our tests.", "r²SCAN can choose the wrong magnetic order, or give one to a crystal that really has none."], "caution": "Some of these results are doubtful; see the notes after them.", "values": {"curie_temperature_K": null, "mean_field_temperature_K": null, "curie_weiss_temperature_K": -1.0, "model_keeps_the_order": false, "magnon_bandwidth_meV": null, "mean_spins_with_what_they_induce_μB": {"Gd": 7.0}, "chief_couplings": [{"pair": "Gd–Gd", "distance_Å": 3.97, "neighbours": 2, "J_meV": -0.01}, {"pair": "Gd–Gd", "distance_Å": 4.46, "neighbours": 2, "J_meV": -0.08}, {"pair": "Gd–Gd", "distance_Å": 5.81, "neighbours": 2, "J_meV": -0.03}, {"pair": "Gd–Gd", "distance_Å": 6.48, "neighbours": 2, "J_meV": 0.01}, {"pair": "Gd–Gd", "distance_Å": 6.85, "neighbours": 2, "J_meV": 0.0}, {"pair": "Gd–Gd", "distance_Å": 6.99, "neighbours": 2, "J_meV": -0.01}]}, "structure": {"cell": {"a": 4.458, "b": 6.99, "c": 6.482, "beta": 95.27}, "sites": [["Gd", "2e", 0.0359, 0.25, 0.1454], ["S", "2e", 0.8291, 0.25, 0.6666], ["O", "2e", 0.0401, 0.25, 0.4987], ["O", "4f", 0.0623, 0.5827, 0.1849], ["F", "2e", 0.5336, 0.25, 0.1428]], "relaxed_in": "r²SCAN", "starting_structure": "a calculated one, made by putting other elements into a structure from the Materials Project or the Crystallography Open Database and relaxing it with the learned potential PET-OMat"}, "ground_state": {"method": "r²SCAN", "program": "dft", "energy_above_hull_meV_per_atom": 86, "magnetic_order": "ferromagnetic", "kind_of_order_is_decided_in_this_method": false}, "notes_on_the_results": {"notes": ["They are fitted to E = −Σ J e·e over pairs of unit vectors, so a positive J favours parallel spins. There are 7 couplings, out to 7.0 Å, which take in those of longer bonds. Of the couplings, 1 is too small to tell from none, and taken as none. The fit has no separate term for one bond within that reach, at 6.08 Å, so its coupling is either missing or taken in by others. The fit misses the energies by 0.00 meV per spin, where those energies span 0.24 meV per spin. One of the orders lies 0.24 meV per spin below the calculated order.", "All of one atom's couplings add up to: Gd −0.26 meV.", "Cooled in UppASD, the model ends in a spiral with a period of about 6.2 Å, 0.25 meV per spin below this order. In that state the Gd–Gd pairs at 4.46 Å that are parallel in this order have a mean cosine of −1.00, and the Gd–Gd pairs at 5.81 Å that are parallel in this order have a mean cosine of −0.81.", "In a classical Monte Carlo (UppASD) the cooled state orders at 0.47 K, against 0.89 K in mean field. Since that state isn't the collinear order that was calculated, neither of its temperatures is given as a value.", "The remaining notes are on the crystal's structure and ground state.", "The magnetic order is undecided, since the lowest states are too close to rank with confidence."]}, "run_times": {"this_property": ["r²SCAN single point, 10 runs (spin-polarised): from 17 s (12 atoms, 48 k-points) to 29 s (24 atoms, 24 k-points) on 4 vCPUs (Intel Xeon), summing to 4.3 min.", "r²SCAN single point, 7 runs (24 atoms, spin-polarised): from 8 s (30 k-points) to 11 s (3×3×3 k-mesh) on 16 vCPUs (Intel Xeon), summing to 66 s.", "UppASD, classical Heisenberg Monte Carlo temperature scan with the model's ground state (2 spins and 12 couplings per cell, supercells of some thousands of spins): 26 s on 16 vCPUs (AMD EPYC).", "Together these used 42 vCPU-minutes."]}}